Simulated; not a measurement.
{"material": "amorphous Ba₀.₆La₀.₄O₁.₂ on InGaAs₂", "family": "amorphous insulators on silicon, germanium and other cubic channels", "design": {"channel": "InGaAs2", "host": "Ba", "guest": "La", "share": 0.4, "nitrogen": 0}, "what": "one periodic stack of amorphous Ba₀.₆La₀.₄O₁.₂ and InGaAs₂(001), with two interfaces", "formula": "Ba33Ga24In24La22As40O78", "method": "A stack is periodic, with two abrupt interfaces on InGaAs₂(001), and has no native oxide, interlayer, hydrogen or fixed charge. Both of the channel's faces end in Ga and In. The insulator has just enough extra anions to take the electrons of the faces' cut bonds. The channel is an unstrained, ordered cell of eight atoms, and not a random alloy. The insulator was melted and quenched between the faces by the learned potential PET-MAD, with every mass set to 25 u, under restraints that keep the channel whole, its back bonds free of anions, the anions apart and the film unpolarised. Then r²SCAN relaxed it for up to about eight steps at one k-point, with the channel's inner planes held, and lined up the two sides by the potentials at their atoms. The insulator's edges are medians over 6 cells of the glass alone, which PET-MAD quenched and r²SCAN relaxed. They are from PBE0 with 1/ε∞ of exact exchange, in one snapshot of PET-MAD's zero-point and 300 K vibrations. The channel's edges are HSE06's at r²SCAN's lattice, with the valence edge raised as spin–orbit coupling raises r²SCAN's. The code is our DFT code, but for the channel's lattice and spin–orbit shift and the glass's ε∞, which are VASP's.", "check_against_measurements": {"summary": "This method failed its check, against internal photoemission from one group on 12 channels and photoemission from seven groups on silicon. Between channels, a change in the insulator's conduction edge over the channel's valence edge was 0.68 eV off (root mean square), where 0.5 was allowed and predicting no change gives 0.70. A change of insulator was 0.69 eV off for electrons, against 0.64, and 0.87 for holes, against 0.92. Without silica, both were about twice as far off as predicting no change. Against internal photoemission, the conduction edges of insulators other than silica lay 0.5 eV too low on silicon, on average, and 0.5 eV too high on germanium. Barriers for holes were 0.7 eV too high on average, and Al₂O₃'s and HfO₂'s on silicon 0.9 to 2.3 eV too high. Nine of the alloy channels weren't compared, SiGe among them. The channel's gap, which the barrier for electrons subtracts, is unchecked, as are the density, the permittivity and the bonds.", "properties": {}}, "caveats": ["The potential feels no long-range field, and it sets where the ions near the interface end up, and so the interface's dipole. Melting eight pairs again in r²SCAN moved their mean barriers by up to 0.7 eV, and the standard errors leave that out.", "A stack has a gap if r²SCAN gives it over 0.3 eV at its one k-point. The others are averaged in, and the mean is unsound if they are the majority.", "By our own rule, a cell is partly crystallised if its cations' strongest Bragg peak is over half a perfect crystal's. Glassy ones have 0.15 to 0.4 of it, and some lie between.", "The hybrid's gaps of these glasses can miss those of real films by about 2 eV either way. Silica's is 9.9 eV against a measured 8.9 (Afanas'ev and Stesmans, 2000)."], "this_stack": {"electron_barrier_ev": 1.795, "hole_barrier_ev": 1.798, "r2scan_gap_at_one_k_point_ev": 1.593}, "mean_of_all_stacks": {"electron_barrier_ev": 1.946, "hole_barrier_ev": 1.646, "percent_with_a_gap": 100.0}, "partly_crystallised": false, "strongest_bragg_peak_of_the_cations": 0.39, "mean_atom_of_the_channel_faces": {"bonds_to_insulator_anions": 2.062, "bonds_to_insulator_cations": 0.0, "bonds_along_the_face": 0.0, "share_with_under_four_bonds": 0.0}, "largest_force_left_ev_angstrom": 0.147, "quench_ps": 13.8, "structure_from_learned_potential": {"lattice_angstrom": [[11.782, 0.0, 0.0], [0.0, 11.782, 0.0], [0.0, 0.0, 38.097]], "sites_fractional": [["Ga", 0.9737, 0.979, 0.3816], ["In", 0.2587, 0.2621, 0.3862], ["Ga", 0.0065, 0.5009, 0.3864], ["In", 0.2323, 0.7131, 0.4014], ["Ga", 0.5037, 0.003, 0.3862], ["In", 0.7198, 0.2208, 0.3845], ["Ga", 0.4702, 0.4858, 0.3904], ["In", 0.7611, 0.7696, 0.3844], ["As", 0.1104, 0.3691, 0.3478], ["As", 0.3778, 0.1197, 0.3484], ["As", 0.117, 0.8588, 0.3514], ["As", 0.3789, 0.6316, 0.3525], ["As", 0.6033, 0.3733, 0.3504], ["As", 0.8773, 0.1253, 0.3463], ["As", 0.608, 0.871, 0.3474], ["As", 0.8826, 0.6227, 0.3489], ["Ga", 0.9966, 0.2476, 0.3083], ["In", 0.2403, 0.9908, 0.3102], ["Ga", 0.0009, 0.7479, 0.3097], ["In", 0.2504, 0.5011, 0.3107], ["Ga", 0.497, 0.2482, 0.3094], ["In", 0.7456, 0.9963, 0.3083], ["Ga", 0.4943, 0.7452, 0.3092], ["In", 0.745, 0.4955, 0.3106], ["As", 0.1151, 0.125, 0.2706], ["As", 0.385, 0.375, 0.2706], ["As", 0.1151, 0.625, 0.2706], ["As", 0.385, 0.875, 0.2706], ["As", 0.6151, 0.125, 0.2706], ["As", 0.885, 0.375, 0.2706], ["As", 0.6151, 0.625, 0.2706], ["As", 0.885, 0.875, 0.2706], ["Ga", 0.0, 0.0, 0.2319], ["In", 0.25, 0.25, 0.2319], ["Ga", 0.0, 0.5, 0.2319], ["In", 0.25, 0.75, 0.2319], ["Ga", 0.5, 0.0, 0.2319], ["In", 0.75, 0.25, 0.2319], ["Ga", 0.5, 0.5, 0.2319], ["In", 0.75, 0.75, 0.2319], ["As", 0.1151, 0.375, 0.1933], ["As", 0.385, 0.125, 0.1933], ["As", 0.1151, 0.875, 0.1933], ["As", 0.385, 0.625, 0.1933], ["As", 0.6151, 0.375, 0.1933], ["As", 0.885, 0.125, 0.1933], ["As", 0.6151, 0.875, 0.1933], ["As", 0.885, 0.625, 0.1933], ["Ga", 0.0, 0.25, 0.1546], ["In", 0.25, 0.0, 0.1546], ["Ga", 0.0, 0.75, 0.1546], ["In", 0.25, 0.5, 0.1546], ["Ga", 0.5, 0.25, 0.1546], ["In", 0.75, 0.0, 0.1546], ["Ga", 0.5, 0.75, 0.1546], ["In", 0.75, 0.5, 0.1546], ["As", 0.1151, 0.125, 0.116], ["As", 0.385, 0.375, 0.116], ["As", 0.1151, 0.625, 0.116], ["As", 0.385, 0.875, 0.116], ["As", 0.6151, 0.125, 0.116], ["As", 0.885, 0.375, 0.116], ["As", 0.6151, 0.625, 0.116], ["As", 0.885, 0.875, 0.116], ["Ga", 0.0012, 0.0033, 0.078], ["In", 0.2485, 0.2523, 0.076], ["Ga", 0.0037, 0.5012, 0.077], ["In", 0.2509, 0.7488, 0.0771], ["Ga", 0.5028, 0.0001, 0.0783], ["In", 0.7477, 0.2519, 0.0763], ["Ga", 0.5028, 0.4985, 0.0767], ["In", 0.7555, 0.7425, 0.0776], ["As", 0.1228, 0.3872, 0.0353], ["As", 0.3958, 0.1315, 0.0386], ["As", 0.1281, 0.8913, 0.0394], ["As", 0.3858, 0.6208, 0.0383], ["As", 0.6194, 0.3781, 0.0335], ["As", 0.8904, 0.1301, 0.0386], ["As", 0.6179, 0.8713, 0.0416], ["As", 0.8942, 0.6244, 0.0363], ["Ga", 0.0051, 0.2586, 0.9996], ["In", 0.2853, 0.9926, 0.9996], ["Ga", 0.0038, 0.7757, 0.0036], ["In", 0.2807, 0.4868, 0.9941], ["Ga", 0.4912, 0.257, 0.9953], ["In", 0.7716, 0.9774, 0.0065], ["Ga", 0.4977, 0.7539, 0.0031], ["In", 0.7815, 0.4777, 0.9965], ["O", 0.2786, 0.0708, 0.8056], ["La", 0.2274, 0.1882, 0.5074], ["O", 0.4115, 0.9105, 0.7362], ["O", 0.8962, 0.1178, 0.9102], ["O", 0.1852, 0.9418, 0.6546], ["O", 0.7775, 0.5458, 0.9461], ["La", 0.2504, 0.9069, 0.7766], ["O", 0.8624, 0.101, 0.7475], ["La", 0.582, 0.2119, 0.8665], ["O", 0.5098, 0.7685, 0.4962], ["O", 0.254, 0.5454, 0.9424], ["O", 0.6016, 0.1048, 0.4067], ["La", 0.5322, 0.7904, 0.7681], ["O", 0.3983, 0.1149, 0.66], ["La", 0.9987, 0.6357, 0.5534], ["O", 0.5677, 0.6874, 0.9663], ["O", 0.5857, 0.1798, 0.7209], ["Ba", 0.0276, 0.398, 0.6287], ["O", 0.7385, 0.1517, 0.8325], ["La", 0.5161, 0.4991, 0.8088], ["Ba", 0.4966, 0.2718, 0.45], ["La", 0.0161, 0.9574, 0.5302], ["O", 0.3949, 0.8568, 0.9838], ["La", 0.0451, 0.0177, 0.6865], ["O", 0.4261, 0.8285, 0.8168], ["La", 0.5474, 0.7454, 0.8634], ["O", 0.6566, 0.4366, 0.5136], ["Ba", 0.7054, 0.9972, 0.7188], ["Ba", 0.0125, 0.7811, 0.856], ["Ba", 0.0407, 0.993, 0.9412], ["O", 0.1018, 0.5994, 0.4094], ["Ba", 0.2325, 0.1399, 0.6136], ["Ba", 0.9572, 0.74, 0.4462], ["O", 0.9177, 0.7906, 0.5095], ["O", 0.0899, 0.1855, 0.9678], ["Ba", 0.3702, 0.1556, 0.7293], ["O", 0.3602, 0.389, 0.4069], ["La", 0.7673, 0.2006, 0.9433], ["O", 0.5456, 0.5537, 0.873], ["O", 0.0476, 0.0617, 0.4151], ["O", 0.6694, 0.7047, 0.7131], ["La", 0.3859, 0.4943, 0.6292], ["O", 0.7724, 0.2504, 0.436], ["O", 0.5443, 0.431, 0.6597], ["La", 0.3065, 0.2649, 0.8205], ["O", 0.4476, 0.6025, 0.7533], ["O", 0.2309, 0.3624, 0.6215], ["Ba", 0.9562, 0.1806, 0.8522], ["O", 0.9458, 0.4279, 0.5644], ["O", 0.6996, 0.9971, 0.9571], ["Ba", 0.4734, 0.5383, 0.509], ["O", 0.0881, 0.8006, 0.7923], ["O", 0.675, 0.4755, 0.7581], ["Ba", 0.4402, 0.9734, 0.5189], ["Ba", 0.7509, 0.4775, 0.4519], ["O", 0.7515, 0.2404, 0.5835], ["O", 0.2928, 0.3269, 0.76], ["La", 0.5158, 0.7338, 0.438], ["O", 0.563, 0.1176, 0.4965], ["O", 0.5231, 0.3047, 0.8161], ["O", 0.3562, 0.3464, 0.4999], ["Ba", 0.2648, 0.2386, 0.9277], ["O", 0.7444, 0.7794, 0.8754], ["Ba", 0.7536, 0.7682, 0.9424], ["O", 0.5483, 0.5155, 0.4312], ["Ba", 0.2482, 0.5221, 0.7602], ["O", 0.9134, 0.878, 0.7039], ["O", 0.0662, 0.3096, 0.4935], ["O", 0.9884, 0.5701, 0.8829], ["O", 0.4389, 0.4763, 0.5722], ["La", 0.5106, 0.9884, 0.9383], ["O", 0.0807, 0.7303, 0.9647], ["Ba", 0.7313, 0.0423, 0.4607], ["O", 0.3504, 0.144, 0.5541], ["O", 0.704, 0.324, 0.9025], ["La", 0.5731, 0.5344, 0.7114], ["Ba", 0.1978, 0.5076, 0.8717], ["La", 0.8391, 0.0906, 0.6112], ["Ba", 0.7906, 0.7847, 0.6591], ["Ba", 0.3953, 0.8979, 0.6707], ["O", 0.2874, 0.0206, 0.9455], ["O", 0.1669, 0.8472, 0.8956], ["O", 0.3204, 0.4847, 0.8194], ["O", 0.1581, 0.8225, 0.4401], ["O", 0.4301, 0.9221, 0.4211], ["O", 0.1271, 0.004, 0.7408], ["La", 0.9503, 0.9471, 0.7692], ["Ba", 0.7358, 0.808, 0.5408], ["O", 0.9288, 0.974, 0.8317], ["O", 0.5476, 0.1882, 0.9558], ["O", 0.9958, 0.1558, 0.6428], ["O", 0.808, 0.6665, 0.5801], ["O", 0.1214, 0.8166, 0.5554], ["La", 0.9259, 0.2569, 0.5351], ["Ba", 0.0149, 0.531, 0.9465], ["O", 0.3367, 0.6535, 0.444], ["O", 0.2422, 0.9988, 0.4896], ["O", 0.3737, 0.6796, 0.6449], ["O", 0.4298, 0.8203, 0.907], ["Ba", 0.794, 0.6636, 0.7678], ["O", 0.8967, 0.8722, 0.9841], ["Ba", 0.1955, 0.4614, 0.4561], ["O", 0.8649, 0.8979, 0.406], ["Ba", 0.5344, 0.2591, 0.5474], ["O", 0.5769, 0.0075, 0.8807], ["O", 0.7308, 0.8796, 0.7803], ["O", 0.1606, 0.3053, 0.8634], ["Ba", 0.5774, 0.2109, 0.6566], ["O", 0.8626, 0.9666, 0.566], ["O", 0.8878, 0.3418, 0.9778], ["Ba", 0.2175, 0.4248, 0.5549], ["Ba", 0.5377, 0.4932, 0.9376], ["La", 0.2696, 0.7647, 0.938], ["O", 0.7218, 0.7075, 0.434], ["La", 0.2314, 0.9979, 0.4284], ["Ba", 0.3319, 0.9761, 0.8651], ["La", 0.7367, 0.9562, 0.8397], ["O", 0.7238, 0.988, 0.6491], ["O", 0.0752, 0.1505, 0.5535], ["O", 0.9143, 0.1148, 0.4895], ["Ba", 0.2492, 0.7607, 0.4984], ["Ba", 0.7808, 0.5153, 0.8782], ["Ba", 0.7061, 0.2543, 0.7707], ["La", 0.9818, 0.2282, 0.4423], ["O", 0.2289, 0.2048, 0.4382], ["Ba", 0.7235, 0.469, 0.5773], ["O", 0.0974, 0.5845, 0.6027], ["O", 0.6273, 0.6674, 0.8086], ["Ba", 0.1952, 0.7641, 0.6161], ["O", 0.3888, 0.3589, 0.9755], ["O", 0.152, 0.5807, 0.5144], ["O", 0.9554, 0.4262, 0.4253], ["O", 0.3886, 0.1884, 0.8751]]}, "structure_after_r2scan": {"lattice_angstrom": [[11.782, 0.0, 0.0], [0.0, 11.782, 0.0], [0.0, 0.0, 38.097]], "sites_fractional": [["Ga", 0.9806, 0.9789, 0.3811], ["In", 0.2616, 0.2616, 0.3859], ["Ga", 0.0073, 0.5037, 0.3851], ["In", 0.2338, 0.7154, 0.4025], ["Ga", 0.5063, 0.0019, 0.3846], ["In", 0.7189, 0.218, 0.3847], ["Ga", 0.473, 0.4867, 0.3896], ["In", 0.7659, 0.774, 0.3848], ["As", 0.112, 0.3685, 0.3474], ["As", 0.3802, 0.121, 0.3473], ["As", 0.1194, 0.8561, 0.3506], ["As", 0.3801, 0.6341, 0.3524], ["As", 0.605, 0.3719, 0.3499], ["As", 0.8789, 0.1255, 0.3463], ["As", 0.6117, 0.8705, 0.3465], ["As", 0.8829, 0.6255, 0.3481], ["Ga", 0.9969, 0.2475, 0.3084], ["In", 0.241, 0.9909, 0.3105], ["Ga", 0.0012, 0.7482, 0.3093], ["In", 0.252, 0.5025, 0.3114], ["Ga", 0.4977, 0.2483, 0.3092], ["In", 0.7472, 0.9977, 0.3084], ["Ga", 0.4947, 0.745, 0.3094], ["In", 0.7455, 0.4961, 0.3109], ["As", 0.1151, 0.125, 0.2706], ["As", 0.385, 0.375, 0.2706], ["As", 0.1151, 0.625, 0.2706], ["As", 0.385, 0.875, 0.2706], ["As", 0.6151, 0.125, 0.2706], ["As", 0.885, 0.375, 0.2706], ["As", 0.6151, 0.625, 0.2706], ["As", 0.885, 0.875, 0.2706], ["Ga", 0.0, 0.0, 0.2319], ["In", 0.25, 0.25, 0.2319], ["Ga", 0.0, 0.5, 0.2319], ["In", 0.25, 0.75, 0.2319], ["Ga", 0.5, 0.0, 0.2319], ["In", 0.75, 0.25, 0.2319], ["Ga", 0.5, 0.5, 0.2319], ["In", 0.75, 0.75, 0.2319], ["As", 0.1151, 0.375, 0.1933], ["As", 0.385, 0.125, 0.1933], ["As", 0.1151, 0.875, 0.1933], ["As", 0.385, 0.625, 0.1933], ["As", 0.6151, 0.375, 0.1933], ["As", 0.885, 0.125, 0.1933], ["As", 0.6151, 0.875, 0.1933], ["As", 0.885, 0.625, 0.1933], ["Ga", 0.0, 0.25, 0.1546], ["In", 0.25, 0.0, 0.1546], ["Ga", 0.0, 0.75, 0.1546], ["In", 0.25, 0.5, 0.1546], ["Ga", 0.5, 0.25, 0.1546], ["In", 0.75, 0.0, 0.1546], ["Ga", 0.5, 0.75, 0.1546], ["In", 0.75, 0.5, 0.1546], ["As", 0.1151, 0.125, 0.116], ["As", 0.385, 0.375, 0.116], ["As", 0.1151, 0.625, 0.116], ["As", 0.385, 0.875, 0.116], ["As", 0.6151, 0.125, 0.116], ["As", 0.885, 0.375, 0.116], ["As", 0.6151, 0.625, 0.116], ["As", 0.885, 0.875, 0.116], ["Ga", 0.9998, 0.0041, 0.0781], ["In", 0.2475, 0.2532, 0.0758], ["Ga", 0.0034, 0.5007, 0.0767], ["In", 0.249, 0.7501, 0.0771], ["Ga", 0.5018, 0.0006, 0.0782], ["In", 0.7461, 0.2534, 0.0762], ["Ga", 0.5018, 0.499, 0.0765], ["In", 0.7537, 0.7439, 0.0774], ["As", 0.1203, 0.3863, 0.0352], ["As", 0.3942, 0.1313, 0.0388], ["As", 0.1251, 0.892, 0.0398], ["As", 0.3825, 0.6207, 0.039], ["As", 0.6163, 0.3793, 0.0338], ["As", 0.8878, 0.1299, 0.0393], ["As", 0.6134, 0.8702, 0.0417], ["As", 0.8923, 0.6243, 0.0368], ["Ga", 0.999, 0.2587, 0.9998], ["In", 0.2809, 0.9934, 0.9998], ["Ga", 0.9985, 0.7775, 0.0042], ["In", 0.2774, 0.4889, 0.9941], ["Ga", 0.4863, 0.2599, 0.9957], ["In", 0.7661, 0.9796, 0.007], ["Ga", 0.4919, 0.753, 0.0028], ["In", 0.7777, 0.4796, 0.9965], ["O", 0.2671, 0.0735, 0.8058], ["La", 0.2296, 0.1887, 0.5076], ["O", 0.3927, 0.9133, 0.7381], ["O", 0.8894, 0.115, 0.9092], ["O", 0.1543, 0.9654, 0.6533], ["O", 0.7752, 0.5485, 0.9463], ["La", 0.2327, 0.9107, 0.7766], ["O", 0.8609, 0.0993, 0.7383], ["La", 0.5756, 0.2179, 0.8653], ["O", 0.5144, 0.7738, 0.4975], ["O", 0.2474, 0.5483, 0.943], ["O", 0.6023, 0.1022, 0.4067], ["La", 0.521, 0.796, 0.7681], ["O", 0.379, 0.1184, 0.6619], ["La", 0.9902, 0.6406, 0.5516], ["O", 0.5611, 0.6828, 0.9668], ["O", 0.5768, 0.1893, 0.72], ["Ba", 0.0198, 0.4005, 0.6276], ["O", 0.7319, 0.1561, 0.8309], ["La", 0.5087, 0.5024, 0.8093], ["Ba", 0.487, 0.267, 0.4502], ["La", 0.0026, 0.9637, 0.5295], ["O", 0.3893, 0.8575, 0.9844], ["La", 0.0129, 0.0384, 0.6873], ["O", 0.4256, 0.834, 0.8187], ["La", 0.5443, 0.7479, 0.8636], ["O", 0.6605, 0.4426, 0.5142], ["Ba", 0.6891, 0.002, 0.7145], ["Ba", 0.0018, 0.7856, 0.8553], ["Ba", 0.0343, 0.9912, 0.941], ["O", 0.1028, 0.6013, 0.4081], ["Ba", 0.2188, 0.1446, 0.6139], ["Ba", 0.9584, 0.7357, 0.4484], ["O", 0.9019, 0.7966, 0.5105], ["O", 0.082, 0.1846, 0.9679], ["Ba", 0.3602, 0.1578, 0.7309], ["O", 0.3608, 0.3918, 0.4052], ["La", 0.7635, 0.2022, 0.9423], ["O", 0.5397, 0.5542, 0.8729], ["O", 0.061, 0.0694, 0.4111], ["O", 0.6569, 0.7069, 0.7138], ["La", 0.3591, 0.5203, 0.6266], ["O", 0.7744, 0.2487, 0.4354], ["O", 0.5078, 0.4551, 0.6614], ["La", 0.2952, 0.2675, 0.8207], ["O", 0.4374, 0.6038, 0.7549], ["O", 0.2228, 0.3679, 0.6196], ["Ba", 0.9498, 0.1824, 0.8515], ["O", 0.9328, 0.424, 0.5644], ["O", 0.6932, 0.0005, 0.9581], ["Ba", 0.477, 0.5434, 0.5085], ["O", 0.0672, 0.7985, 0.7904], ["O", 0.6743, 0.4763, 0.7602], ["Ba", 0.4443, 0.9765, 0.5236], ["Ba", 0.7491, 0.4756, 0.4511], ["O", 0.693, 0.2554, 0.5968], ["O", 0.2704, 0.3266, 0.7612], ["La", 0.5178, 0.7374, 0.4392], ["O", 0.56, 0.1208, 0.4974], ["O", 0.5122, 0.3058, 0.8145], ["O", 0.3544, 0.3512, 0.4999], ["Ba", 0.2559, 0.2404, 0.9279], ["O", 0.7424, 0.7817, 0.8756], ["Ba", 0.7447, 0.7708, 0.9432], ["O", 0.549, 0.5176, 0.4304], ["Ba", 0.2377, 0.5239, 0.7608], ["O", 0.9018, 0.8776, 0.7005], ["O", 0.0655, 0.312, 0.4908], ["O", 0.9842, 0.5751, 0.8826], ["O", 0.4268, 0.4907, 0.5709], ["La", 0.5048, 0.9954, 0.9376], ["O", 0.0757, 0.7356, 0.9651], ["Ba", 0.7297, 0.0428, 0.4621], ["O", 0.3477, 0.1458, 0.5546], ["O", 0.6989, 0.3285, 0.9022], ["La", 0.5638, 0.5365, 0.7135], ["Ba", 0.1915, 0.5097, 0.8724], ["La", 0.8128, 0.1091, 0.6106], ["Ba", 0.7755, 0.785, 0.6568], ["Ba", 0.3585, 0.9068, 0.6719], ["O", 0.2799, 0.0212, 0.946], ["O", 0.1618, 0.8494, 0.8951], ["O", 0.3111, 0.4867, 0.8196], ["O", 0.1568, 0.8244, 0.4408], ["O", 0.4308, 0.9179, 0.418], ["O", 0.1121, 0.0013, 0.7399], ["La", 0.9346, 0.9434, 0.7666], ["Ba", 0.7266, 0.8165, 0.5448], ["O", 0.919, 0.9773, 0.8294], ["O", 0.5445, 0.1949, 0.9561], ["O", 0.9708, 0.1779, 0.6409], ["O", 0.8098, 0.6795, 0.586], ["O", 0.1038, 0.8188, 0.5557], ["La", 0.9311, 0.2598, 0.5311], ["Ba", 0.0106, 0.5365, 0.9469], ["O", 0.3376, 0.6576, 0.4453], ["O", 0.2528, 0.999, 0.4902], ["O", 0.3277, 0.7051, 0.6413], ["O", 0.4272, 0.8266, 0.9075], ["Ba", 0.784, 0.6681, 0.7679], ["O", 0.89, 0.873, 0.9852], ["Ba", 0.1965, 0.4643, 0.4552], ["O", 0.8736, 0.8982, 0.4063], ["Ba", 0.5228, 0.2707, 0.5486], ["O", 0.5749, 0.0164, 0.8811], ["O", 0.7187, 0.8889, 0.7788], ["O", 0.1501, 0.3063, 0.864], ["Ba", 0.5481, 0.2358, 0.6552], ["O", 0.8419, 0.9987, 0.56], ["O", 0.8817, 0.3424, 0.9783], ["Ba", 0.2082, 0.4333, 0.5534], ["Ba", 0.5356, 0.4882, 0.9367], ["La", 0.2657, 0.769, 0.9377], ["O", 0.7226, 0.7106, 0.4334], ["La", 0.2394, 0.9973, 0.4297], ["Ba", 0.3274, 0.9788, 0.8644], ["La", 0.729, 0.961, 0.8388], ["O", 0.7172, 0.9881, 0.646], ["O", 0.0763, 0.1568, 0.5511], ["O", 0.9205, 0.1135, 0.486], ["Ba", 0.2461, 0.7648, 0.5009], ["Ba", 0.7765, 0.5219, 0.878], ["Ba", 0.7011, 0.2556, 0.7685], ["La", 0.9817, 0.2286, 0.4394], ["O", 0.2459, 0.2028, 0.438], ["Ba", 0.7197, 0.474, 0.5784], ["O", 0.1052, 0.5798, 0.5964], ["O", 0.6192, 0.6727, 0.8089], ["Ba", 0.1394, 0.7757, 0.6209], ["O", 0.3836, 0.3606, 0.9758], ["O", 0.1285, 0.5903, 0.5091], ["O", 0.9527, 0.4279, 0.4232], ["O", 0.3824, 0.1924, 0.876]]}, "definitions": "The barrier for holes is the channel's valence edge less the insulator's, and that for electrons is the insulator's conduction edge less the channel's. By our own rule, the glass's valence edge passes over one filled level for every 20 anions, which in oxides usually puts it 0.2 to 0.7 eV under the highest, and with nitrogen can put it further. Its conduction edge passes over up to as many empty levels that are spread over fewer than ten atoms.", "run_times": ["r²SCAN and HSE06 on the channel's crystal in our DFT code (8 atoms): 279 s on 16 vCPUs (AMD EPYC).", "melt, quench and vibrations of the glass with PET-MAD, 6 runs (88 atoms): 822 to 1,468 s each on 4 vCPUs (AMD EPYC, Intel Xeon).", "r²SCAN relaxation of the glass in our DFT code, 6 runs (88 atoms): 167 to 626 s each on 16 vCPUs (AMD EPYC, Intel Xeon).", "levels of the glass in our DFT code, once with HSE06 and twice with dielectric-dependent PBE0, 6 runs (88 atoms): 311 to 459 s each on 16 vCPUs (AMD EPYC, Intel Xeon).", "melt and quench of the insulator on the channel with PET-MAD, 10 runs (221 atoms): 669 to 2,112 s each on 16 vCPUs (AMD EPYC, Intel Xeon).", "r²SCAN relaxation of the stack in our DFT code, 10 runs (221 atoms): 348 to 689 s each on 16 vCPUs (AMD EPYC, Intel Xeon)."]}